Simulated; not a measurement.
{"formula": "Fe4Rh2Ir3", "space_group": "C2/m", "property": "electric field gradients and quadrupole couplings", "method": {"name": "r²SCAN", "program": "dft", "known_error": "These runs use the DFT code's usual PAW data, as the ground state did."}, "notes": ["The gradients are for atoms at rest. Vzz is the tensor's principal value of largest size. A coupling is the size of eQVzz/h, for the isotope's tabulated quadrupole moment Q (Stone, IAEA, INDC(NDS)-0833, 2021). A site's number counts its element's sites in the structure's order.", "Spin–orbit coupling is left out, which can move the gradients at and beside Ir. In our tests it moved some heavy elements' by next to nothing, and Bi's in Bi₂Se₃ by over half.", "The gradients are those of the magnetic state, whose order, uneven filling of the orbitals or slight distortion can give a site a gradient or an asymmetry that the structure's symmetry forbids. Where it makes a site's atoms differ, the largest is given. An NQR line leaves out the hyperfine field of that order, which would split it.", "The remaining notes are on the crystal's structure and ground state.", "r²SCAN puts the magnetic metals Cr, Fe and Co too low in energy beside many of their compounds, so one that has been made can seem unstable, most of all where that element is among its competing phases.", "r²SCAN can give a metal moments that are too large, or that the real one lacks, and can choose the wrong order."], "caution": "Some of these results are doubtful; see the notes after them.", "values": {"sites": {"Fe1": {"Vzz_1e21_V_per_m2": -1.92, "asymmetry": 0.09}, "Fe2": {"Vzz_1e21_V_per_m2": -2.6, "asymmetry": 0.13}, "Rh": {"Vzz_1e21_V_per_m2": 2.96, "asymmetry": 0.69}, "Ir1": {"Vzz_1e21_V_per_m2": 9.56, "asymmetry": 0.17, "Vzz_axis": "at 48° to its shortest bond (to Fe)", "isotope": "191Ir", "quadrupole_coupling_size_MHz": 189, "highest_NQR_line_MHz": 94.8}, "Ir2": {"Vzz_1e21_V_per_m2": -3.57, "asymmetry": 0.42, "Vzz_axis": "along its bonds to Fe and Ir", "isotope": "191Ir", "quadrupole_coupling_size_MHz": 70.4, "highest_NQR_line_MHz": 36.2}}}, "structure": {"cell": {"a": 8.142, "b": 3.836, "c": 7.901, "beta": 103.97}, "sites": [["Fe", "4i", 0.0063, 0, 0.3346], ["Fe", "4i", 0.3368, 0, 0.1099], ["Rh", "4i", 0.3286, 0, 0.779], ["Ir", "2a", 0, 0, 0], ["Ir", "4i", 0.3359, 0, 0.4397]], "relaxed_in": "r²SCAN", "starting_structure": "a calculated one from the Alexandria database"}, "ground_state": {"method": "r²SCAN", "program": "dft", "energy_above_hull_meV_per_atom": 76, "magnetic_order": "antiferromagnetic"}, "notes_on_the_results": {"notes": ["By Löwdin's projections in the DFT code, Ir1's d orbitals hold 8.09 electrons, and dxy + dx²−y² − (dxz + dyz)/2 − dz² is −0.07, with z along the axis of Vzz; Ir2's d orbitals hold 8.00 electrons, and dxy + dx²−y² − (dxz + dyz)/2 − dz² is +0.03, with z along the axis of Vzz. These counts move charge from anions to cations, so they compare only between sites with like neighbours, and to about 0.03 electron. A positive imbalance makes Vzz more positive, but uneven p orbitals, which aren't counted, often outweigh it.", "The gradient at Ir1 and Ir2 is less sure than the known error says.", "At Fe1, Fe2 and Rh, a coarser mesh of k-points may change the gradient by up to a quarter, or by 0.04 × 10²¹ V/m² where it is small."]}, "run_times": {"this_property": ["r²SCAN single point with electric field gradients (18 atoms, 784 k-points, spin-polarised): 3.2 min on 16 vCPUs (Intel Xeon).", "r²SCAN single point with electric field gradients on a coarser k-mesh as a check (18 atoms, 432 k-points, spin-polarised): 3.3 min on 16 vCPUs (Intel Xeon).", "r²SCAN single point (18 atoms, 432 k-points, spin-polarised): 52 s on 16 vCPUs (AMD EPYC).", "Together these used 2.0 vCPU-hours."]}}